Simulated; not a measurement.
{"formula": "CsO3", "space_group": "P2_1/c", "property": "refractive index and optical absorption", "method": {"name": "r²SCAN by independent particles, moved to HSE06's gap, without excitons, local fields, phonons or spin–orbit coupling", "program": "dft", "known_error": "We have no test on magnets, and in our tests on 54 other crystals with direct gaps over 1.2 eV, it missed the refractive index measured below the gap by 3% on average."}, "notes": ["In a magnet one shift for all transitions is crude, and those within an ion's own shell, which colour many such crystals, are missing. Local fields, which are strong in a molecule or a molecular ion, would lower the index most along its bonds, and can halve the birefringence.", "The onsets share the error of HSE06's gap. We have no test on such magnets, and in our tests on 44 magnetic insulators of 3d metals HSE06 missed the measured gap by 0.7 eV on average.", "Coordinates of k are in the reciprocal axes of the conventional cell.", "The remaining notes are on the crystal's structure and ground state.", "r²SCAN can choose the wrong magnetic order, or give one to a crystal that really has none."], "caution": "The crystal's structure or ground state is in some doubt; see the notes after the results.", "values": {"refractive_index_at_long_wavelengths": 1.61, "electronic_permittivity": 2.59, "refractive_index_at_589_nm": 1.64, "refractive_index_at_589_nm_by_polarisation": {"at 9° from a": 1.51, "along b": 1.6, "nearly perpendicular to the ab plane": 1.81}, "birefringence_at_long_wavelengths": 0.255, "birefringence_at_589_nm": 0.303, "abbe_number": 21, "onset_of_direct_absorption_at_1_per_μm_eV": 3.36, "onset_above_band_gap_eV": 0.11, "onset_of_direct_absorption_at_10_per_μm_eV": 3.42, "direct_absorption_at_589_nm_per_μm": 0, "efficiency_of_an_ideal_solar_cell_0.5_μm_thick_by_direct_absorption_percent": 0.6}, "structure": {"cell": {"a": 6.687, "b": 6.301, "c": 9.037, "beta": 120.76}, "sites": [["Cs", "4e", 0.2394, 0.2422, 0.087], ["O", "4e", 0.0884, 0.5711, 0.7892], ["O", "4e", 0.258, 0.7158, 0.8713], ["O", "4e", 0.3198, 0.7458, 0.0372]], "relaxed_in": "r²SCAN", "starting_structure": "a calculated one from the Materials Project"}, "ground_state": {"method": "r²SCAN", "program": "dft", "energy_above_hull_meV_per_atom": 52, "magnetic_order": "antiferromagnetic", "kind_of_order_is_decided_in_this_method": false}, "notes_on_the_results": {"notes": ["Every transition is moved up by 1.62 eV, which makes the least direct gap 3.36 eV, as in HSE06. The band gap in HSE06 is 3.25 eV, and without phonons nothing is absorbed between the two.", "The transition across r²SCAN's least direct gap, at the zone-boundary point k = (0, 0.5, 0), is forbidden or nearly so: its Kane energy 2|p|²/m is under 0.01 eV. No transition at that point up to 3.0 eV higher has a mean Kane energy of 1 eV. But absorption is strong just above that gap, so the transition across the least direct gap doesn't describe the edge.", "The polarisations' onsets lie close together: their spread, from where one reaches 1 per μm to where all do, is 0.01 eV.", "Up to 10 eV, the mean ε₂, smoothed, has peaks of 5.4 at 4.6 eV and 1.8 at 9.1 eV.", "The remaining notes are on the crystal's structure and ground state.", "The magnetic order is undecided, since the lowest states are too close to rank with confidence.", "The gap depends on the order: in r²SCAN and on the same k-points, another state, with a net moment of 0.5 μB per formula unit, has a gap that is 0.08 eV narrower.", "Where a spin is spread over several atoms, as here, the gap in r²SCAN was typically about half of HSE06's in our tests."]}, "run_times": {"this_property": ["HSE06 single point with band energies (16 atoms, 24 k-points, bands at 4 k-points, spin-polarised): 39 s on 16 vCPUs (AMD EPYC).", "r²SCAN single point with independent-particle optics, 2 runs (16 atoms, 120 k-points, spin-polarised): 36 s (1 k-point for the optics, 27 empty bands) and 8.9 min (63 empty bands) on 16 vCPUs (AMD EPYC).", "Together these used 2.7 vCPU-hours."]}}